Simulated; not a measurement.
{"property": "formation energy and charge levels of a defect in a 2D semiconductor or insulator", "host": "monolayer MoS₂ (2H)", "formula": "MoS2", "defect": "an adatom of Y", "symbol": "Y_ad", "series": ["Adatoms on monolayer MoS₂, with what is put in changing", "Monolayers with Y as an adatom, with the host changing"], "method": "Plane-wave PAW DFT in our DFT code, on a free-standing monolayer that repeats only in its plane, with no symmetry and no vibrations. r²SCAN+rVV10 made 101 rough relaxations in a cell of 48 sites at one k-point, from different sites, remade bonds, random moves and net spins, and from the lowest neutral shapes among 120 relaxations in the learned potential PET-MAD and in another. r²SCAN+rVV10 relaxed the lowest few at each charge in the main cell of 108 sites at Γ, and HSE06, which has no dispersion here, relaxed the lowest few of those, and each charge's shape at the next. r²SCAN+rVV10 also tried HSE06's lowest. rev-vdW-DF2 relaxed only r²SCAN+rVV10's lowest, or failing that HSE06's. Each of these three functionals has its own lattice, which is held. Forces were brought under 0.025 eV/Å. The charges from −2 to +2 were tried. The screened hybrid is a single point on HSE06's structure. It is r²SCAN with a share of exact exchange that follows the sheet's calculated screening, from 6% at short range to 100% at long range. Spin–orbit coupling is only in the values that name it, which are single points with any moment along the normal. Each listed charge's lowest state in the main cell was tested by our DFT code's search for lower electronic states. A charged cell is corrected to a lone defect by our own form of the dielectric-slab correction (after Komsa and others, Phys. Rev. X 4, 031044), with r²SCAN+rVV10's static polarisabilities and the far atoms' potentials.", "lab_check_and_known_error": "This kind missed its lab check for levels, sites and ionisation energies, and passed it for the type of doping. The levels were measured by tunnelling in Mo and W dichalcogenides on substrates, while these sheets are free, and are themselves uncertain by 0.1 to 0.35 eV. With spin–orbit shifts added, HSE06's one-electron levels missed 21 measured depths by 0.30 eV on average (14% of the gap, against a mark of 10%), mostly by being shallower, and ordered 87% of clearly different pairs rightly. Its charge transition levels missed 12 by 0.29 eV (15%), the screened hybrid's by 0.27 (14%), and both ordered only 55% rightly. HSE06 had the measured type of doping in 24 of 26 cases, and the site, shape or spin in 10 of 14, some of them measured on thicker crystals, and two hosts' ionisation energies missed by 3% on average. Before doubtful measurements were set aside those were 25 of 29, 10 of 15 and, for three hosts, 6%. No formation energy was checked against a measurement. In r²SCAN+rVV10, and mostly in Mo and W dichalcogenides, a cell about twice as large moved formation energies and levels by 0.02 eV on average (under 1% of the mean energy or gap), though a shallow carrier's can move by 0.2. In that functional VASP repeated 49 formation energies to 0.02 eV on average (0.7% of their mean size), and 99 levels to under 0.01 eV (0.3% of the gap). In 59 cases from across this kind, a search with three times the starts found an HSE06 state that was over 0.1 eV lower (4% of a typical gap) at 10 of 195 charges, by up to 0.85 eV, though at none in a Mo or W dichalcogenide.", "definitions": "A defect counts as named while its guests stay near their sites and no other atom leaves its own by most of a bond. Other defects of the same atoms, such as swaps, weren't searched in full. Charge transition levels are thermodynamic, between the lowest shapes and spins found at each charge, and include the weakly screened energy of charging a sheet in vacuum. Of the band gaps, only the screened hybrid's and G₀W₀'s have that energy too, so a level just beyond another method's edge (a negative depth) can be inside a free sheet's gap. The screened hybrid's depths can be a few tenths of an eV too large, as its gap is mostly wider than G₀W₀'s and lacks spin–orbit coupling. A substrate or a dielectric would narrow the gap, and make donors and acceptors shallower. A carrier spreads over the cell if its mean weight on the outer half of the atoms is over 60% of that on all. A charge that is only such a carrier isn't counted, and a method that doesn't hold a charge has no value for its levels. A defect that is positive at mid-gap acts as a donor, and one that is negative as an acceptor, while a neutral one may still be a deep trap. There two charges are given where a level lies within 0.1 eV, and a neutral defect's spread carrier counts as given up. The screening length is 2π times the in-plane polarisability. One-electron levels are Kohn–Sham eigenvalues above that method's valence band, aligned by the far atoms with no charge correction. They're among the ten bands on either side of the last filled one, less those that spread over the cell. Without spin or spin–orbit coupling each holds two electrons. HSE06's solid reservoirs have r²SCAN+rVV10's cells, which are scaled to its own minimum unless they hold layers, chains or molecules. In a limit that is rich in one of the host's elements, the monolayer sets the other's, and no further compound is considered. A method in which the monolayer is unstable against its elements has no such limits. Heights count from the bent sheet, and nearest atoms are in Å from the defect's middle, with z along the normal. Moments are Hirshfeld's. A small v is a vacancy.", "notes": ["In HSE06 and r²SCAN+rVV10 neutral Y_ad is metastable, since the same atoms are lower as another defect, which is described at the end. No barrier between them was calculated, and no other neutral value is of that form.", "Y_ad(+1) has another spin within 0.05 eV in HSE06, so its spin is undecided.", "At the charge -2, r²SCAN+rVV10 didn't hold a further electron at the defect.", "The charge +3 wasn't tried, and may be stable too."], "host_values": {"lattice_constants_Å": {"HSE06": [3.15], "r²SCAN+rVV10": [3.172], "rev-vdW-DF2": [3.17]}, "bonds_in_HSE06_Å": {"Mo–S": [2.39]}, "band_gap_eV": {"HSE06": 2.22, "screened hybrid": 2.75, "r²SCAN+rVV10": 1.77, "rev-vdW-DF2": 1.73, "r²SCAN+rVV10 with spin–orbit coupling": 1.73, "G₀W₀ from r²SCAN, on HSE06's structure": 2.49}, "valence_band_from_the_vacuum_eV": {"HSE06": -6.38, "screened hybrid": -6.66, "r²SCAN+rVV10": -6.16, "rev-vdW-DF2": -6.16, "r²SCAN+rVV10 with spin–orbit coupling": -6.12}, "static_screening_length_in_r²SCAN+rVV10_Å": 42.2, "formation_energy_eV_per_formula_unit": {"HSE06": -2.92, "r²SCAN+rVV10": -2.78, "rev-vdW-DF2": -2.68}}, "formation_energy_when_neutral_eV": {"caution": "Some of these results are doubtful; see the notes after them.", "from hcp Y": {"HSE06": 1.9, "r²SCAN+rVV10": 1.62, "rev-vdW-DF2": 1.66}, "notes_on_the_results": {"caution": ["At the charge 0 the same atoms were 0.7 eV lower as another defect, in HSE06, which isn't counted."]}}, "energy_released_as_the_free_neutral_atom_joins_the_sheet_eV": {"HSE06": 2.04, "r²SCAN+rVV10": 2.68, "rev-vdW-DF2": 2.57}, "charge_with_the_Fermi_level_at_mid_gap": {"HSE06": "+1", "screened hybrid": "+1", "r²SCAN+rVV10": "+1", "rev-vdW-DF2": "+1"}, "charges_stable_within_the_gap": {"HSE06": [2, 1, 0], "screened hybrid": [2, 1, 0, -1]}, "charge_transition_levels": [{"transition": "(+2/+1)", "from_the_vacuum_eV": {"HSE06": -5.75, "screened hybrid": -5.83, "r²SCAN+rVV10": -5.93, "rev-vdW-DF2": -6.07, "r²SCAN+rVV10 with spin–orbit coupling": -5.93}, "above_the_valence_band_eV": {"HSE06": 0.62, "screened hybrid": 0.83, "r²SCAN+rVV10": 0.23, "rev-vdW-DF2": 0.09, "r²SCAN+rVV10 with spin–orbit coupling": 0.19}, "below_the_conduction_band_eV": {"HSE06": 1.6, "screened hybrid": 1.92, "r²SCAN+rVV10": 1.54, "rev-vdW-DF2": 1.64, "r²SCAN+rVV10 with spin–orbit coupling": 1.54}}, {"transition": "(+1/0)", "caution": "Some of these results are doubtful; see the notes after them.", "from_the_vacuum_eV": {"HSE06": -4.89, "screened hybrid": -4.92, "r²SCAN+rVV10": -4.97, "rev-vdW-DF2": -5.12, "r²SCAN+rVV10 with spin–orbit coupling": -4.97}, "above_the_valence_band_eV": {"HSE06": 1.49, "screened hybrid": 1.74, "r²SCAN+rVV10": 1.19, "rev-vdW-DF2": 1.04, "r²SCAN+rVV10 with spin–orbit coupling": 1.15}, "below_the_conduction_band_eV": {"HSE06": 0.74, "screened hybrid": 1.01, "r²SCAN+rVV10": 0.58, "rev-vdW-DF2": 0.69, "r²SCAN+rVV10 with spin–orbit coupling": 0.58}, "notes_on_the_results": {"caution": ["At the charge 0 the same atoms were 0.7 eV lower as another defect, in HSE06, which isn't counted."]}}, {"transition": "(0/-1)", "caution": "Some of these results are doubtful; see the notes after them.", "from_the_vacuum_eV": {"HSE06": -4.01, "screened hybrid": -4.07, "r²SCAN+rVV10": -4.14, "rev-vdW-DF2": -4.27, "r²SCAN+rVV10 with spin–orbit coupling": -4.14}, "above_the_valence_band_eV": {"HSE06": 2.36, "screened hybrid": 2.59, "r²SCAN+rVV10": 2.02, "rev-vdW-DF2": 1.89, "r²SCAN+rVV10 with spin–orbit coupling": 1.99}, "below_the_conduction_band_eV": {"HSE06": -0.14, "screened hybrid": 0.17, "r²SCAN+rVV10": -0.26, "rev-vdW-DF2": -0.16, "r²SCAN+rVV10 with spin–orbit coupling": -0.26}, "notes_on_the_results": {"caution": ["At the charge 0 the same atoms were 0.7 eV lower as another defect, in HSE06, which isn't counted."]}}], "agreement_of_the_methods": "HSE06, r²SCAN+rVV10 and rev-vdW-DF2 agree on the sign of the formation energy from the elements, and span 0.28 eV, or 15% of the largest. HSE06, screened hybrid, r²SCAN+rVV10 and rev-vdW-DF2 agree on its charge at mid-gap. From the vacuum, the 4 functionals' (+2/+1) levels span 0.32 eV, or 14% of HSE06's gap. From the vacuum, the 4 functionals' (+1/0) levels span 0.23 eV, or 10% of HSE06's gap. From the vacuum, the 4 functionals' (0/-1) levels span 0.26 eV, or 12% of HSE06's gap.", "states": [{"charge": 2, "method": "HSE06", "net_spin_μB": 1, "structure": "One Y lies 1.83 Å beyond the sheet's outer plane of atoms, in line with a site of Mo along the normal, with 3 S at 2.58 and 2.62 (×2) Å and 1 Mo at 3.36 Å.", "largest_moments_μB": ["Y 0.66", "Mo 0.08", "Mo 0.07", "S 0.06"], "Bader_charges_e": ["Y +1.69"], "one_electron_levels_in_the_gap_eV": {"HSE06": ["0.90: up, filled, 60% on Y, 23% on S, 18% on Mo", "1.93: up, empty, 35% on Mo, 34% on Y, 31% on S", "1.97: up, empty, 47% on Mo, 32% on S, 21% on Y", "2.18 (×2): up, empty, 48% on Mo, 38% on S, 15% on Y", "2.03: down, empty, 58% on Mo, 28% on S, 14% on Y", "2.08: down, empty, 52% on Mo, 29% on S, 19% on Y", "2.21 (×2): down, empty, 50% on Mo, 38% on S, 12% on Y"], "r²SCAN+rVV10 with spin–orbit coupling": ["0.81: filled", "1.34: empty", "1.45: empty", "1.49: empty", "1.54: empty", "1.59 (×2): empty", "1.62 (×2): empty", "1.66 (×2): empty", "1.68: empty"]}, "charge_correction_eV": 3.87, "nearest_atoms": ["Y 0.00 0.00 3.43", "S 0.00 1.83 1.62", "S 1.62 -0.95 1.61", "S -1.63 -0.96 1.61", "Mo 0.00 -0.03 0.08"], "next_states_found": [{"higher_by_eV": {"HSE06": 0.15}, "net_spin_μB": 1, "structure": "One Y lies 1.54 Å beyond the sheet's outer plane of atoms, in a hollow, with 3 S at 2.45 (×2) and 2.54 Å and 3 Mo at 3.46 and 3.58 (×2) Å."}]}, {"charge": 1, "method": "HSE06", "net_spin_μB": 2, "structure": "One Y lies 1.47 Å beyond the sheet's outer plane of atoms, in a hollow, with 3 S at 2.45 Å and 3 Mo at 3.48 Å.", "largest_moments_μB": ["Y 0.40", "Mo 0.23", "Mo 0.23", "Mo 0.23", "Mo 0.19", "Mo 0.19", "Mo 0.19"], "Bader_charges_e": ["Y +1.77"], "one_electron_levels_in_the_gap_eV": {"HSE06": ["1.30 (×2): up, filled, 47% on Mo, 36% on S, 17% on Y", "2.18: up, empty, 45% on Mo, 38% on S, 16% on Y", "2.13 (×2): down, empty, 49% on Mo, 37% on S, 13% on Y"], "r²SCAN+rVV10 with spin–orbit coupling": ["1.15 (×2): filled", "1.58: empty", "1.62: empty", "1.71: empty"]}, "charge_correction_eV": 1.06, "nearest_atoms": ["Y 0.00 0.00 3.15", "S -1.75 1.01 1.77", "S 0.00 -2.02 1.77", "S 1.75 1.01 1.77", "Mo -1.56 -0.90 0.17", "Mo 1.57 -0.90 0.17", "Mo 0.00 1.81 0.17"], "next_states_found": [{"higher_by_eV": {"HSE06": 0.02}, "net_spin_μB": 2, "structure": "One Y lies 1.81 Å beyond the sheet's outer plane of atoms, in line with a site of Mo along the normal, with 3 S at 2.57 Å and 1 Mo at 3.35 Å."}, {"higher_by_eV": {"HSE06": 0.05}, "net_spin_μB": 0, "structure": "One Y lies 1.48 Å beyond the sheet's outer plane of atoms, in a hollow, with 3 S at 2.40 and 2.47 (×2) Å and 3 Mo at 3.45 (×2) and 3.56 Å. Its moments are opposed (a broken-symmetry state), so this isn't a true gap between multiplets."}]}, {"charge": 0, "method": "HSE06", "net_spin_μB": 1, "structure": "One Y lies 1.44 Å beyond the sheet's outer plane of atoms, in a hollow, with 3 S at 2.42 (×2) and 2.44 Å and 3 Mo at 3.42 and 3.46 (×2) Å.", "largest_moments_μB": ["Mo 0.32", "Mo 0.31", "Mo -0.24", "Mo 0.23", "Y 0.17", "S 0.12"], "Bader_charges_e": ["Y +1.73"], "one_electron_levels_in_the_gap_eV": {"HSE06": ["1.41: up, filled, 50% on Mo, 36% on S, 14% on Y", "1.49: up, filled, 51% on Mo, 37% on S, 12% on Y", "1.43: down, filled, 52% on Mo, 36% on S, 12% on Y"], "r²SCAN+rVV10 with spin–orbit coupling": ["1.28: filled", "1.35 (×2): filled", "1.68: empty"]}, "nearest_atoms": ["Y 0.00 0.00 3.11", "S -0.09 -2.04 1.82", "S 1.73 1.10 1.82", "S -1.80 1.04 1.83", "Mo 1.45 -0.83 0.13", "Mo -1.58 -0.91 0.16", "Mo 0.00 1.82 0.16"], "next_states_found": [{"higher_by_eV": {"HSE06": 0.14}, "net_spin_μB": 3, "structure": "One Y lies 1.83 Å beyond the sheet's outer plane of atoms, in line with a site of Mo along the normal, with 3 S at 2.58 Å and 1 Mo at 3.34 Å."}, {"higher_by_eV": {"HSE06": 0.18}, "net_spin_μB": 1, "structure": "One Y lies 1.84 Å beyond the sheet's outer plane of atoms, in line with a site of Mo along the normal, with 3 S at 2.52 and 2.66 (×2) Å and 1 Mo at 3.36 Å. Its moments are opposed (a broken-symmetry state), so this isn't a true gap between multiplets."}]}, {"charge": -1, "method": "HSE06", "net_spin_μB": 0, "structure": "One Y lies 1.42 Å beyond the sheet's outer plane of atoms, in a hollow, with 3 S at 2.41 Å and 3 Mo at 3.42 Å.", "Bader_charges_e": ["Y +1.67"], "one_electron_levels_in_the_gap_eV": {"HSE06": ["0.16: filled, 71% on Mo, 29% on S", "1.59 (×2): filled, 53% on Mo, 36% on S, 11% on Y"], "r²SCAN+rVV10 with spin–orbit coupling": ["1.43 (×2): filled", "1.47 (×2): filled"]}, "charge_correction_eV": 0.56, "nearest_atoms": ["Y 0.00 0.00 3.09", "S 1.80 1.04 1.87", "S -1.80 1.04 1.87", "S 0.00 -2.08 1.87", "Mo 0.00 1.71 0.13", "Mo 1.48 -0.86 0.13", "Mo -1.48 -0.86 0.13"], "next_states_found": [{"higher_by_eV": {"HSE06": 0.34}, "net_spin_μB": 2, "structure": "One Y lies 1.56 Å beyond the sheet's outer plane of atoms, in a hollow, with 3 S at 2.47 Å and 3 Mo at 3.51 and 3.54 (×2) Å."}]}], "lowest_neutral_shapes_of_the_search": [{"method": "r²SCAN+rVV10, roughly, in the small cell", "above_the_lowest_eV": 0.0, "net_spin_μB": 1, "structure": "One Y lies 1.44 Å beyond the sheet's outer plane of atoms, in a hollow, with 3 S at 2.43 (×2) and 2.45 Å and 3 Mo at 3.44 and 3.49 (×2) Å."}, {"method": "r²SCAN+rVV10, roughly, in the small cell", "above_the_lowest_eV": 0.11, "net_spin_μB": 3, "structure": "One Y lies 1.89 Å beyond the sheet's outer plane of atoms, in line with a site of Mo along the normal, with 3 S at 2.62 (×2) and 2.63 Å and 1 Mo at 3.43 Å."}, {"method": "r²SCAN+rVV10, roughly, in the small cell", "above_the_lowest_eV": 0.22, "net_spin_μB": 1, "structure": "One Y lies 1.58 Å beyond the sheet's outer plane of atoms, in line with a site of Mo along the normal, with 3 S at 2.45 and 2.56 (×2) Å and 1 Mo at 3.22 Å. Of the host's atoms, these have drawn apart: Mo–S from 2.40 to 3.21 Å."}, {"method": "r²SCAN+rVV10, roughly, in the small cell", "above_the_lowest_eV": 0.36, "net_spin_μB": 3, "structure": "One Y lies 1.76 Å beyond the sheet's outer plane of atoms, in a hollow, with 3 S at 2.56 and 2.58 (×2) Å and 3 Mo at 3.83 Å."}], "the_same_neutral_atoms_as_another_defect": {"lower_by_eV": {"HSE06": 0.73, "r²SCAN+rVV10": 0.47}, "method": "HSE06", "net_spin_μB": 1, "structure": "One S lies 3.45 Å beyond the sheet's outer plane of atoms, in line with a site of S along the normal, with 1 Y at 2.31 Å. One Y lies 1.21 Å outwards and 0.31 Å sideways from a site of S, with 7 S at 2.31, 3.02 (×2), 3.30 (×2) and 3.51 (×2) Å and 3 Mo at 3.31 (×2) and 3.49 Å."}, "run_times": ["r²SCAN+rVV10 single point in our DFT code (48 atoms): 16 s on 4 vCPUs (AMD EPYC).", "r²SCAN+rVV10 rough relaxations of the search, up to eight in turn, in our DFT code, 16 runs (49 atoms): 301 to 3,563 s each on 4 vCPUs (AMD EPYC, Intel Xeon).", "relaxations with a learned potential, and not DFT (49 atoms): 10 s on one shared H100.", "relaxations with the learned potential PET-MAD, and not DFT (49 atoms): 128 s on 16 vCPUs (AMD EPYC).", "r²SCAN+rVV10 single point in our DFT code, 6 runs (108 to 109 atoms): 25 to 137 s each on 16 vCPUs (AMD EPYC).", "r²SCAN+rVV10 relaxation in our DFT code, 17 runs (109 atoms): 69 to 453 s each on 16 vCPUs (AMD EPYC, Intel Xeon).", "HSE06 single point in our DFT code (108 atoms): 13 s on one H200.", "HSE06 relaxation in our DFT code, 11 runs (109 atoms): 13 to 24 s each on one H200.", "HSE06 relaxation in our DFT code (109 atoms): 14 s on one H100.", "r²SCAN+rVV10 search for a lower electronic state in our DFT code, 8 runs (109 atoms): 210 to 1,123 s each on 16 vCPUs (AMD EPYC, Intel Xeon).", "HSE06 search for a lower electronic state in our DFT code, 5 runs (109 atoms): 29 to 56 s each on one H200.", "screened hybrid single point in our DFT code (108 atoms): 22 s on one H200.", "screened hybrid single point with a search for a lower electronic state in our DFT code, 3 runs (109 atoms): 42 to 93 s each on one H200.", "rev-vdW-DF2 single point in our DFT code (108 atoms): 21 s on 16 vCPUs (AMD EPYC).", "rev-vdW-DF2 relaxation with a search for a lower electronic state in our DFT code, 4 runs (109 atoms): 79 to 312 s each on 16 vCPUs (AMD EPYC, Intel Xeon).", "r²SCAN+rVV10 spin–orbit single point in our DFT code (108 atoms): 10 s on one H200.", "r²SCAN+rVV10 spin–orbit single point with a search for a lower electronic state in our DFT code, 4 runs (109 atoms): 19 to 38 s each on one H200.", "HSE06 search for a lower electronic state in our DFT code (109 atoms): 33 s on one H100.", "screened hybrid single point with a search for a lower electronic state in our DFT code (109 atoms): 88 s on one H100."]}